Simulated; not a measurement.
{"formula": "LaRuC2", "space_group": "Amm2", "property": "relaxed structure and formation energy", "method": {"name": "r²SCAN", "program": "dft", "known_error": "On alloys and other crystals with few anions or none in our tests, it missed measured formation enthalpies by 0.05 eV per atom and volumes by 1.5% on average. Its competing phases and elements may have used any of our builds. Put on one zero, their energies agreed within 0.13 meV per atom in nine of ten, but about one magnetic run in fifty ended in another state."}, "notes": ["A learned potential took the relaxation's first steps, and DFT finished it. No distortion of lower symmetry was looked for, except any that an order of spins or orbitals brings, so the crystal may be unstable against one.", "The hull is built from a list of measured and predicted phases of these elements, in the same method. Most of those were relaxed by a learned potential and then loosely by DFT, which in a few left the potential's cell as it was.", "In our tests the cohesive energies of 22 transition metals missed by 0.4 eV per atom on average, and a compound carries its elements' errors in proportion.", "The states at the Fermi level are averaged over about 0.1 eV.", "The formation energy is relative to double hcp La, hcp Ru and graphite."], "structure": {"cell": {"a": 4.098, "b": 4.747, "c": 6.262}, "sites": [["La", "2a", 0, 0, 0], ["Ru", "2b", 0.5, 0, 0.3813], ["C", "4e", 0.5, 0.1454, 0.7034]], "relaxed_in": "r²SCAN", "before_relaxation": {"source": "a calculated one from the Alexandria database", "space_group": "Amm2", "cell": {"a": 4.091, "b": 4.78, "c": 6.284}, "sites": [["La", "2a", 0, 0, 0], ["Ru", "2b", 0.5, 0, 0.3804], ["C", "4e", 0.5, 0.145, 0.7045]]}}, "values": {"formation_energy_eV_per_atom": -0.249, "energy_above_hull_meV_per_atom": 44, "cohesive_energy_eV_per_atom": 6.61, "band_gap_eV": 0.0, "states_at_fermi_level_per_eV_per_atom": 0.36, "unenhanced_sommerfeld_coefficient_mJ_per_K2_per_mol_of_atoms": 0.85, "density_g_per_cm3": 7.2, "volume_Å3_per_atom": 15.23, "magnetic_order": "none", "dimensions_of_bonding": 3, "is_polar": true, "nearest_neighbours_Å": {"C–C": 1.38, "Ru–C": 2.02, "La–C": 2.85}, "neighbours": {"La": "8 C (4 at 2.85 and 4 at 2.94 Å), 6 Ru (2 at 3.15 and 4 at 3.22 Å) and 4 La at 3.93 Å", "Ru": "4 C (2 at 2.02 and 2 at 2.13 Å) and 6 La (2 at 3.15 and 4 at 3.22 Å)", "C": "1 C at 1.38 Å, 2 Ru at 2.02 and 2.13 Å and 4 La (2 at 2.85 and 2 at 2.94 Å)"}, "shortest_distances_of_other_pairs_Å": {"Ru–Ru": 3.93}, "lowest_mixture_of_other_formulas": [{"formula": "La11Ru12C18", "space_group": "I-43m", "share_of_atoms": 0.854, "formation_energy_eV_per_atom": -0.315, "structure_is_by_analogy": true}, {"formula": "LaC4", "space_group": "C2/m", "share_of_atoms": 0.104, "formation_energy_eV_per_atom": -0.221, "structure_is_from": "our own calculations"}, {"formula": "C", "share_of_atoms": 0.042}], "energy_above_that_mixture_meV_per_atom": 44}, "notes_on_the_results": {"notes": ["Through its 8 C, La shares faces with 2 La, edges with 4 La and 8 Ru, and corners with 8 La. Through its 4 C, Ru shares edges with 8 La, and corners with 4 Ru (Ru–C–Ru 142°).", "Another structure of this formula, one built by analogy with a form of GdRuC₂, in space group Cmcm, lies 18 meV per atom below the crystal. That structure has a formation energy of −0.266 eV per atom and 14.3 Å³ per atom, and is listed with 8 atoms in its primitive cell. On its own mesh of k-points, that structure's gap is zero in r²SCAN.", "No lower state came from starting with parallel or opposed spins."]}, "run_times": {"relaxation_and_ground_state": ["The learned potential PET-MAD, first guess at the structure, which DFT may not use (4 atoms): 9 s on 4 vCPUs (Intel Xeon).", "r²SCAN single point, 11 runs: from 7 s (4 atoms, 504 k-points, light settings) to 18 s (8 atoms, 288 k-points, spin-polarised, light settings) on 4 vCPUs (AMD EPYC), summing to 2.0 min.", "r²SCAN relaxation (4 atoms, 576 k-points, 7 steps): 14 s on 4 vCPUs (AMD EPYC).", "r²SCAN relaxation (4 atoms, 3,528 k-points, 5 steps): 25 s on 16 vCPUs (AMD EPYC).", "r²SCAN single point with band energies (4 atoms, 800 k-points, bands at 509 k-points): 19 s on 4 vCPUs (AMD EPYC).", "Together these used 18 vCPU-minutes."]}}